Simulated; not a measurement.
{"formula": "NbNi2Zn", "space_group": "Fm-3m", "property": "relaxed structure and formation energy", "method": {"name": "r²SCAN", "program": "dft", "known_error": "On alloys and other crystals with few anions or none in our tests, it missed measured formation enthalpies by 0.05 eV per atom and volumes by 1.5% on average. Its competing phases and elements may have used any of our builds. Put on one zero, their energies agreed within 0.13 meV per atom in nine of ten, but about one magnetic run in fifty ended in another state."}, "notes": ["A learned potential took the relaxation's first steps, and DFT finished it. No distortion of lower symmetry was looked for, except any that an order of spins or orbitals brings, so the crystal may be unstable against one.", "The hull is built from a list of measured and predicted phases of these elements, in the same method. Most of those were relaxed by a learned potential and then loosely by DFT, which in a few left the potential's cell as it was.", "In our tests the cohesive energies of 22 transition metals missed by 0.4 eV per atom on average, and a compound carries its elements' errors in proportion.", "The states at the Fermi level are averaged over about 0.1 eV.", "The formation energy is relative to bcc Nb, ferromagnetic fcc Ni and hcp Zn.", "Our list of phases has no other structure of this formula, so none was compared."], "values": {"formation_energy_eV_per_atom": -0.231, "energy_above_hull_meV_per_atom": 33, "cohesive_energy_eV_per_atom": 4.53, "band_gap_eV": 0.0, "states_at_fermi_level_per_eV_per_atom": 0.96, "unenhanced_sommerfeld_coefficient_mJ_per_K2_per_mol_of_atoms": 2.27, "density_g_per_cm3": 8.86, "volume_Å3_per_atom": 12.91, "magnetic_order": "none", "list_of_orders": [{"order": "parallel spins", "energy_meV_per_magnetic_atom": -1.1}, {"order": "no moments", "energy_meV_per_magnetic_atom": 0}], "dimensions_of_bonding": 3, "is_polar": false, "nearest_neighbours_Å": {"Nb–Ni": 2.56, "Ni–Zn": 2.56}, "neighbours": {"Nb": "8 Ni at 2.56 Å and 6 Zn at 2.96 Å", "Ni": "4 Nb at 2.56 Å, 4 Zn at 2.56 Å and 6 Ni at 2.96 Å", "Zn": "8 Ni at 2.56 Å and 6 Nb at 2.96 Å"}, "lowest_mixture_of_other_formulas": [{"formula": "NbNi3", "space_group": "Pmmn", "share_of_atoms": 0.5, "formation_energy_eV_per_atom": -0.281, "structure_is_from": "the Materials Project"}, {"formula": "NbZn2", "space_group": "P6_3/mmc", "share_of_atoms": 0.3, "formation_energy_eV_per_atom": -0.232, "structure_is_from": "the Materials Project"}, {"formula": "NbNi5Zn2", "space_group": "I4/mmm", "share_of_atoms": 0.2, "formation_energy_eV_per_atom": -0.269, "structure_is_from": "Alexandria"}], "energy_above_that_mixture_meV_per_atom": 33}, "structure": {"cell": {"a": 5.912}, "sites": [["Nb", "4a", 0, 0, 0], ["Ni", "8c", 0.25, 0.25, 0.25], ["Zn", "4b", 0.5, 0.5, 0.5]], "relaxed_in": "r²SCAN", "before_relaxation": {"source": "a calculated one from the Alexandria database", "space_group": "Fm-3m", "cell": {"a": 5.98}, "sites": [["Nb", "4a", 0, 0, 0], ["Ni", "8c", 0.25, 0.25, 0.25], ["Zn", "4b", 0.5, 0.5, 0.5]]}}, "notes_on_the_results": {"notes": ["The relaxed crystal is itself among the listed phases, one built by analogy with a form of NbCo₂Zn.", "This is the lowest state found from seven collinear starts. The list's distances and energies, per Ni, are from rougher runs with fewer k-points, on the structure relaxed from parallel spins. With the two compared states relaxed and with the full k-points, the lowest of them loses its moments."]}, "run_times": {"relaxation_and_ground_state": ["The learned potential PET-OMat, first guess at the structure, which DFT may not use (4 atoms): 7 s on 4 vCPUs (AMD EPYC).", "r²SCAN single point, 16 runs: from 4 s (4 atoms, 9×9×9 k-mesh, light settings) to 19 s (8 atoms, 432 k-points, spin-polarised, light settings) on 4 vCPUs (AMD EPYC), summing to 2.5 min.", "r²SCAN relaxation, 2 runs (4 atoms): 7 s (9×9×9 k-mesh, 5 steps) and 10 s (16×16×16 k-mesh, 2 steps) on 4 vCPUs (AMD EPYC).", "r²SCAN relaxation, 4 runs (4 atoms, 16×16×16 k-mesh, spin-polarised, 2 steps): 8 to 10 s each on 16 vCPUs (AMD EPYC), summing to 37 s.", "r²SCAN single point with band energies (4 atoms, 1,024 k-points, bands at 145 k-points): 8 s on 4 vCPUs (AMD EPYC).", "Together these used 22 vCPU-minutes."]}}